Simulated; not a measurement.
{"formula": "C14H8Cl2N4", "space_group": "P2_1/c", "property": "relaxed structure and formation energy", "method": {"name": "r²SCAN+rVV10", "program": "dft", "known_error": "On molecular and organic crystals with hydrogen in our tests, none with a Hubbard U, it put 14 formation energies 0.1 eV per atom below their measured enthalpies, and made volumes 5% too small, on average. Its competing phases and elements may have used any of our builds. Put on one zero, their energies agreed within 0.13 meV per atom in nine of ten, but about one magnetic run in fifty ended in another state."}, "notes": ["The hull is built from a list of measured and predicted phases of these elements, in the same method. Most of those were relaxed by a learned potential and then loosely by DFT, which in a few left the potential's cell as it was.", "The formation energy leaves out zero-point energy, which matters with so much hydrogen.", "The cohesive energy is relative to free atoms, and not to free molecules.", "An organic compound can lie far above the hull and still keep, since its bonds change only over high barriers.", "The groups are judged by their atoms' distances, and leave out bonds to metals.", "A label such as C1 counts that element's sites, in the structure's order.", "The formation energy is relative to graphite, H₂ molecules, N₂ molecules and Cl₂ molecules.", "Our list of phases has no other structure of this formula, so none was compared."], "caution": "Some of these results are doubtful; see the notes after them.", "values": {"formation_energy_eV_per_atom": 0.11, "energy_above_hull_meV_per_atom": 416, "cohesive_energy_eV_per_atom": 5.19, "band_gap_eV": 1.71, "gap_is_direct": false, "least_direct_gap_eV": 1.73, "density_g_per_cm3": 1.66, "volume_Å3_per_atom": 10.81, "magnetic_order": "none", "covalent_groups_of_non_metals_per_formula_unit": {"C14H8Cl2N4": 1}, "dimensions_of_bonding": 0, "is_polar": false, "nearest_neighbours_Å": {"C–H": 1.08, "N–N": 1.31, "C–N": 1.34, "C–C": 1.38, "C–Cl": 1.74}, "neighbours": {"C1, C2, C3 and C4": "1 H at 1.08 Å and 2 C at 1.38 to 1.40 Å (C–C–C 119 to 121°)", "C5": "2 C at 1.39 and 1.40 Å (121° apart) and 1 Cl at 1.74 Å", "C6": "3 C (2 at 1.40 and 1 at 1.47 Å)", "C7": "2 N at 1.34 and 1.35 Å and 1 C at 1.47 Å", "H1, H2, H3 and H4": "1 C at 1.08 Å", "N1 and N2": "1 N at 1.31 Å and 1 C at 1.34 to 1.35 Å (N–N–C 118°)", "Cl": "1 C at 1.74 Å"}, "lowest_mixture_of_other_formulas": [{"formula": "C", "share_of_atoms": 0.5}, {"formula": "NH4Cl", "space_group": "P-43m", "share_of_atoms": 0.429, "formation_energy_eV_per_atom": -0.706, "structure_is_from": "the Materials Project"}, {"formula": "N2", "space_group": "P4_2/mnm", "share_of_atoms": 0.071, "formation_energy_eV_per_atom": -0.047, "structure_is_from": "the Materials Project"}], "energy_above_that_mixture_meV_per_atom": 416}, "structure": {"cell": {"a": 3.673, "b": 13.864, "c": 12.055, "beta": 99.55}, "sites": [["C", "4e", 0.0336, 0.1952, 0.1003], ["C", "4e", 0.0426, 0.2394, 0.2042], ["C", "4e", 0.1649, 0.1019, 0.0937], ["C", "4e", 0.1769, 0.1889, 0.3015], ["C", "4e", 0.2906, 0.051, 0.1917], ["C", "4e", 0.295, 0.0931, 0.2975], ["C", "4e", 0.4095, 0.0423, 0.4043], ["H", "4e", 0.0573, 0.6875, 0.7918], ["H", "4e", 0.0778, 0.7342, 0.4757], ["H", "4e", 0.1723, 0.0685, 0.0131], ["H", "4e", 0.1841, 0.2219, 0.3833], ["N", "4e", 0.2857, 0.5479, 0.9152], ["N", "4e", 0.3783, 0.5911, 0.0126], ["Cl", "4e", 0.4597, 0.9354, 0.1787]], "relaxed_in": "r²SCAN+rVV10", "before_relaxation": {"source": "a measured one from the Crystallography Open Database", "space_group": "P2_1/c", "cell": {"a": 3.82, "b": 14.071, "c": 12.196, "beta": 100.37}, "sites": [["C", "4e", 0.0393, 0.1968, 0.105], ["C", "4e", 0.0438, 0.2381, 0.2076], ["C", "4e", 0.1696, 0.1056, 0.0972], ["C", "4e", 0.1721, 0.1878, 0.304], ["C", "4e", 0.2915, 0.0544, 0.1943], ["C", "4e", 0.2925, 0.0941, 0.2991], ["C", "4e", 0.4076, 0.0424, 0.4052], ["H", "4e", 0.0411, 0.6988, 0.7878], ["H", "4e", 0.0539, 0.731, 0.461], ["H", "4e", 0.1757, 0.0782, 0.0264], ["H", "4e", 0.1785, 0.2172, 0.3744], ["N", "4e", 0.2807, 0.5457, 0.9157], ["N", "4e", 0.3758, 0.5894, 0.0132], ["Cl", "4e", 0.4589, 0.9409, 0.1805]]}}, "measured": ["Measured at 173 K: a = 3.820 Å, b = 14.071 Å, c = 12.196 Å and β = 100.37° (Kang et al., Acta Crystallographica E, 2014; COD 2240046). The relaxed volume is 6.1% smaller. In the measured cell, the relaxed fractional coordinates put every atom but H within 0.09 Å of its measured place, and every H within 0.22 Å. A measured place of H is often rough, above all where it was found with X-rays, which hardly see H and put it too near the atom that it is bonded to."], "notes_on_the_results": {"notes": ["DFT reaches this structure both by itself and after a learned potential has taken the relaxation's first steps. No distortion of lower symmetry was looked for, except any that an order of spins or orbitals brings, so the crystal may be unstable against one.", "Its volume ends 6% smaller than in the measured structure from which it began. The calculation leaves out thermal and zero-point expansion.", "The strongest bonds, judged by their lengths, form separate C₁₄H₈N₄Cl₂ groups, and the shortest contact between those is H–H at 2.17 Å. Between atoms other than H it is C–N at 3.29 Å.", "No moments survive from a start with parallel spins.", "The band gap is indirect, from the zone-boundary point k = (0.5, 0, 0) to the zone-boundary point k = (0, 0.5, 0.5). The least direct gap lies at the zone-boundary point k = (0, 0, 0.5). Here k is in the reciprocal axes of the conventional cell.", "In our tests on crystals of molecules, so narrow a gap in r²SCAN+rVV10 was typically 25 to 40% narrower than HSE06's, which may itself be too narrow."]}, "run_times": {"relaxation_and_ground_state": ["The learned potential PET-MAD, first guess at the structure, which DFT may not use (56 atoms): 44 s on 4 vCPUs (AMD EPYC).", "r²SCAN+rVV10 single point, 2 runs (56 atoms, 16 k-points, spin-polarised): 14 s each on 16 vCPUs (AMD EPYC).", "r²SCAN+rVV10 relaxation, 5 runs (56 atoms): from 11 s (16 k-points, 2 steps) to 42 s (16 k-points, 14 steps) on 16 vCPUs, summing to 2.1 min.", "r²SCAN+rVV10 single point with band energies, 2 runs (56 atoms, 16 k-points): 8 s (bands at 36 k-points) and 17 s (bands at 55 k-points) on 16 vCPUs (AMD EPYC).", "Together these used 51 vCPU-minutes."]}}